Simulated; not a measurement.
{"series": "on bare Si(100), with buckled dimers (p(2×2)): TaL₅ dissociates at its bond to L", "what_changes": "the ligand L", "about": "These values are gathered from the members' own records, and the series may have further members that aren't given here. A pair of members is compared in the methods that have both. The methods disagree on it if two put it in opposite orders, each by more than any stated margin, and it's otherwise too close to tell if one is within that margin. Signs are counted likewise. A percentage is null where the mean size is within the margin. Agreement between methods doesn't show that they're right.", "quantities": [{"quantity": "the adsorption energy, in eV", "methods_and_checks": ["Plane-wave PAW DFT on slabs in VASP 6.6.1, with no zero-point terms. A learned potential proposed the structures, r²SCAN+rVV10 converged them, and any other method is a single point on those. This sort of step missed our check against measurements. Against 2 measured activation energies of water's and methanol's sticking on Si(001), with zero-point terms added, r²SCAN+rVV10 was off by 0.45 eV on average (123% of their mean size), and too low in each. On the same structures the error was 0.27 eV (74%) in HSE06-D3(BJ), 0.33 eV (92%) in rev-vdW-DF2, 0.15 eV (40%) in RPBE. An apparent activation energy of sticking is only a rough measure of the saddle's energy from the gas. No precursor was checked. These checks, and any counts of repeated searches, are from calculations in our DFT code, another code. On our DFT code's structures for 81 cases, VASP's barriers and energies differed from that code's by a mean 0.016 eV in r²SCAN+rVV10 (1.4% of their mean size), by 0.009 eV or less in HSE06-D3(BJ) and RPBE (under 1%), and by 0.031 eV in rev-vdW-DF2 (3%). In the 38 quickest of 64 cases that were repeated whole, r²SCAN+rVV10's values differed by a median 0.013 eV (1%). But three of those searches ended with another path or site, and had values up to fourfold, or 1.5 eV, apart. RPBE has no dispersion term, so can put a state that dispersion binds, as it does a large adsorbed molecule, far too high. The methods' agreement is therefore also counted without it."], "members": [{"member": "Cl", "note": "Its own record lists a doubt. A deeper minimum, in which a bond had already parted, isn't counted.", "r²SCAN+rVV10": -1.3, "HSE06-D3(BJ)": -1.55, "rev-vdW-DF2": -1.3, "RPBE": 0.02}, {"member": "NMe₂", "note": "Its own record lists a doubt.", "r²SCAN+rVV10": -1.52, "HSE06-D3(BJ)": -1.52, "rev-vdW-DF2": -1.44, "RPBE": 0.62}], "agreement": {"margin": 0.03, "all methods but RPBE": {"on_each_member's_sign": {"agree": 2, "disagree": 0}, "on_each_pair's_order": {"agree": 0, "disagree": 0, "too_close_to_tell": 1}}, "all methods": {"on_each_member's_sign": {"agree": 0, "disagree": 1, "too_close_to_tell": 1}, "on_each_pair's_order": {"agree": 0, "disagree": 1}}, "HSE06-D3(BJ) against r²SCAN+rVV10": {"on_each_member's_sign": {"agree": 2, "disagree": 0}, "on_each_pair's_order": {"agree": 0, "disagree": 0, "too_close_to_tell": 1}, "mean_difference": -0.125, "mean_absolute_difference_as_percent_of_the_mean_size": 8.9, "mean_absolute_difference_in_changes_between_members_as_percent_of_their_mean_size": 113.6}, "rev-vdW-DF2 against r²SCAN+rVV10": {"on_each_member's_sign": {"agree": 2, "disagree": 0}, "on_each_pair's_order": {"agree": 1, "disagree": 0}, "mean_difference": 0.04, "mean_absolute_difference_as_percent_of_the_mean_size": 2.8, "mean_absolute_difference_in_changes_between_members_as_percent_of_their_mean_size": 36.4}, "RPBE against r²SCAN+rVV10": {"on_each_member's_sign": {"agree": 0, "disagree": 1, "too_close_to_tell": 1}, "on_each_pair's_order": {"agree": 0, "disagree": 1}, "mean_difference": 1.73, "mean_absolute_difference_as_percent_of_the_mean_size": 122.7, "mean_absolute_difference_in_changes_between_members_as_percent_of_their_mean_size": 372.7}}}, {"quantity": "the reaction energy, in eV"}]}